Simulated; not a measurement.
{"series": "Crystals of MSF4", "what_changes": "the metal M, or the crystal's form", "about": "These values are gathered from the members' own records, and the series may have further members that aren't given here. A pair of members is compared in the methods that have both. The methods disagree on it if two put it in opposite orders, each by more than any stated margin, and it's otherwise too close to tell if one is within that margin. Signs are counted likewise. A percentage is null where the mean size is within the margin. Agreement between methods doesn't show that they're right.", "quantities": [{"quantity": "the static energy of sublimation, in kJ/mol", "methods_and_checks": ["Plane-wave PAW DFT in VASP 6.6.1, at 520 eV, without spin–orbit coupling. rev-vdW-DF2 relaxed the crystal, with its cell and in its starting symmetry unless a mode at Γ proved clearly unstable, and the free molecule. r²SCAN-D4, r²SCAN+rVV10 and, in all but the dearest crystals, PBE0-D4 are single points on those structures. The compound is taken to stay this crystal and to evaporate whole: melting, other crystal forms, the loss of a ligand and decomposition weren't calculated, so a value doesn't show that it can be sublimed. In a check against measurements, rev-vdW-DF2 met our marks for enthalpies and temperatures, but missed our mark for changes between like compounds. They're mostly halides, carbonyls, cyclopentadienyls and β-diketonates, with no amide or alkoxide. Some vibrations, single points and gases' shapes were redone after its first scores. On 69 measured crystals the enthalpy's mean error was 13% in rev-vdW-DF2, 13% in r²SCAN-D4, 19% in r²SCAN+rVV10 and 11% in PBE0-D4, with biases of +8%, +3%, +17% and +3%. Part of that is the measurements', as two of one compound differ by 13% on average, in the 39 that have several. In rev-vdW-DF2 the change between 92 like pairs was off by 14 kJ/mol (81% of its mean size), with the right sign in 40 of the 53 changes of 10 kJ/mol or more. On 29, the kelvins at which a measured pressure is reached were off by 8%, 12%, 8% and 12%, in that order of methods, and the pressures by a mean 1.0, 1.6, 1.0 and 1.7 powers of ten. For the 16 metal-organics, hypothetical packings included, log10 of the calculated pressure over the measured one averaged +1.2, +1.9, +0.1 and +2.4, and 9 M(acac)3's entropies of sublimation were 12 to 20% too high, which r²SCAN+rVV10's high enthalpies offset. Hypothetical packings were off by 24% in 25 enthalpies and 15% in 6 temperatures, in rev-vdW-DF2. The worst temperature, ZrBr4's, was off by -44%."], "members": [{"member": "MoSF4 in Pca2_1, COD 4315959", "note": "Its crystal is joined without end, and has no separate molecules. The series' name and static energies go by its monomer. The relaxed volume is unusually far from the measured one. A second DFT program, our DFT code, repeated 44 early crystals' static energies on the same structures. It differed by a mean 1.5% in r²SCAN+rVV10, but was always lower in rev-vdW-DF2: by 4 to 7% for compounds with carbon, and by up to 18% for halides.", "rev-vdW-DF2": 64.5, "r²SCAN-D4": 71.8, "r²SCAN+rVV10": 80.4, "PBE0-D4": 71.1}, {"member": "WSF4 in Pca2_1, COD 4303743", "note": "Its crystal is joined without end, and has no separate molecules. The series' name and static energies go by its monomer. A second DFT program, our DFT code, repeated 44 early crystals' static energies on the same structures. It differed by a mean 1.5% in r²SCAN+rVV10, but was always lower in rev-vdW-DF2: by 4 to 7% for compounds with carbon, and by up to 18% for halides.", "rev-vdW-DF2": 66.8, "r²SCAN-D4": 74.6, "r²SCAN+rVV10": 83.2, "PBE0-D4": 76.9}], "agreement": {"margin": 2.0, "all methods": {"on_each_member's_sign": {"agree": 2, "disagree": 0}, "on_each_pair's_order": {"agree": 1, "disagree": 0}}, "r²SCAN-D4 against rev-vdW-DF2": {"on_each_member's_sign": {"agree": 2, "disagree": 0}, "on_each_pair's_order": {"agree": 1, "disagree": 0}, "mean_difference": 7.55, "mean_absolute_difference_as_percent_of_the_mean_size": 11.5, "mean_absolute_difference_in_changes_between_members_as_percent_of_their_mean_size": 21.7}, "r²SCAN+rVV10 against rev-vdW-DF2": {"on_each_member's_sign": {"agree": 2, "disagree": 0}, "on_each_pair's_order": {"agree": 1, "disagree": 0}, "mean_difference": 16.2, "mean_absolute_difference_as_percent_of_the_mean_size": 24.6, "mean_absolute_difference_in_changes_between_members_as_percent_of_their_mean_size": 21.7}, "PBE0-D4 against rev-vdW-DF2": {"on_each_member's_sign": {"agree": 2, "disagree": 0}, "on_each_pair's_order": {"agree": 1, "disagree": 0}, "mean_difference": 8.35, "mean_absolute_difference_as_percent_of_the_mean_size": 12.7, "mean_absolute_difference_in_changes_between_members_as_percent_of_their_mean_size": 152.2}}}]}